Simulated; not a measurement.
{"formula": "ScTaO4", "space_group": "Pnc2", "property": "point defect", "of": {"defect": "Cl on O's site", "site": ["O", "4c", 0.1862, 0.212, 0.2857]}, "method": {"name": "HSE06 supercell at one k-point, with the atoms held where r²SCAN left them after a search in PBEsol, and corrected for its size", "program": "VASP 6.6.1, with our DFT code for the band gap and the permittivities, and pydefect 0.10.1 for the correction"}, "notes": ["Charges from +1 to −1 were calculated, in a supercell of 96 atoms whose images lie 11.1 Å apart. There, at one mean-value k-point, away from Γ, VASP relaxed eleven defect structures with PBEsol, and then, with r²SCAN, the best at each charge that the defect held. A relaxation stops, often at its first step in the second functional, once it is predicted to gain under 4 meV more in the first or 8 meV in the second, and that gain is counted. One that runs out of steps may have up to 50 meV left. The size correction (after Kumagai and Oba) uses a static permittivity of 21 to 27 by axis. Of two sites it is on the one that is lowest at a charge of +1, by 0.27 eV in PBEsol. Its other charges were started only there, and on another site its levels may differ.", "Only the nearest neighbours are listed, so longer bonds may be left out.", "In such a compound of Ta, HSE06's gap may be too wide as well as too narrow, and the levels' depths err with it.", "The remaining notes are on the crystal's structure and ground state.", "In a wide-gap oxide of Ti, V, Nb, Ta, Mo or W, the gap in r²SCAN is typically 0 to 15% below the measured edge of absorption, by our tests."], "caution": "Some of these results are doubtful; see the notes after them.", "values": {"host_band_gap_eV": 5.24, "stable_charges": [1, 0], "further_charges_may_be_stable": true, "transition_levels": [{"charges": "+1/0", "above_valence_band_eV": 4.82, "below_conduction_band_eV": 0.42}]}, "structure": {"cell": {"a": 5.141, "b": 4.781, "c": 5.686}, "sites": [["Sc", "2a", 0, 0, 0], ["Ta", "2b", 0.5, 0, 0.354], ["O", "4c", 0.1862, 0.212, 0.2857], ["O", "4c", 0.342, 0.738, 0.5638]], "relaxed_in": "r²SCAN", "starting_structure": "a calculated one from the Alexandria database"}, "ground_state": {"method": "r²SCAN", "program": "our DFT code", "energy_above_hull_meV_per_atom": 17, "magnetic_order": "none"}, "notes_on_the_results": {"notes": ["VASP then ran HSE06 on two of the defect's structures and on the perfect cell, with the atoms held. Those are the states that were stable in r²SCAN or might become so, and the hybrid hasn't tested any other charge. The valence-band top is the perfect cell's highest level, moved by r²SCAN's step from its k-point to the true top, and the gap of 5.2 eV is HSE06's by our DFT code. These values leave out spin–orbit coupling, which narrows the ground state's gap by 0.02 eV.", "As the Fermi level rises through the gap, the defect's charge goes from +1 to 0. (+1/0) lies 4.82 eV above the valence-band top and 0.42 eV below the conduction-band bottom. No negative state was found to be stable in the gap (but no starting structure put a second electron into the first one's distortion).", "Counting from the valence-band top, the study from r²SCAN's energies, in the same gap, has (+1/0) at 4.60 eV. That study's energy at a charge of 0 isn't plain r²SCAN's, whose self-interaction tends to spread a carrier. The trapped electron's energy is taken from its orbital, as calculated in the same structure without that carrier.", "At a charge of +1, it has 2 Sc at 2.37 to 2.45 Å, 1 Ta at 2.43 Å and 4 O at 2.79 to 2.83 Å, where O had 1 Ta at 1.94 Å, 2 Sc at 2.07 to 2.14 Å and 4 O at 2.62 to 3.02 Å, and lies 0.3 Å off the site. At a charge of 0, with one unpaired electron and 75% of the atoms' spin on one Ta, it has 2 Sc at 2.35 to 2.45 Å, 1 Ta at 2.43 Å and 4 O at 2.84 Å, where O had 1 Ta at 1.94 Å, 2 Sc at 2.07 to 2.14 Å and 4 O at 2.62 to 3.02 Å, and lies 0.3 Å off the site.", "With self-interaction taken out, the study in r²SCAN traps an electron 0.64 eV from the conduction-band bottom, at a charge of 0. Methods can differ by half an eV or more on such a carrier, even on one structure.", "At a charge of −1 the extra electrons spread widely from each of the search's usual starting structures that settled in PBEsol, whose conduction band lies too low. So four distorted starting structures were relaxed again at a k-point where that band lies 0.11 eV higher. None gave a settled structure with those electrons localised in the gap. A DX centre isn't ruled out.", "The remaining notes are on the crystal's structure and ground state.", "The crystal lies 17 meV per atom above another structure of this formula, one from the Materials Project in space group P2/c."], "on_the_method": {"known_error": "Twenty donors' levels were 0.13 eV from measured ones on average, but the eight deeper than 0.1 eV were 0.3 off and the worst 1.2."}}, "run_times": {"this_property": ["Our DFT code, r²SCAN single point (12 atoms, 72 k-points): 10 s on 4 vCPUs (AMD EPYC).", "Our DFT code, HSE06 single point with band energies (12 atoms, 36 k-points, bands at 1 k-point): 24 s on 16 vCPUs (AMD EPYC).", "Our DFT code, r²SCAN single point with band energies (12 atoms, 128 k-points, bands at 4 k-points): 13 s on 4 vCPUs (AMD EPYC).", "Our DFT code, r²SCAN DFPT Γ-point phonons, permittivity and Born charges with their ground state (12 atoms, 72 k-points, further k-points of its own for the field's response): 25 s on 16 vCPUs (AMD EPYC).", "pydefect, finite-size charge corrections, 18 runs: 2 to 3 s each on 4 vCPUs, summing to 42 s.", "Its runs, timed or not, include those on the perfect crystal, and the semilocal search for the defect's structures."]}}